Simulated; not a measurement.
{"material": "amorphous Lu₀.₇Hf₀.₃O₁.₆₅ on GaN", "family": "amorphous insulators on GaN and silicon carbide", "design": {"channel": "GaN", "host": "Lu", "guest": "Hf", "share": 0.3, "nitrogen": 0}, "what": "one periodic stack of amorphous Lu₀.₇Hf₀.₃O₁.₆₅ and GaN(0001), with two interfaces", "formula": "Ga120Hf12Lu28H18N120O75", "method": "Quenched from the melt with the learned potential PET-MAD, and partly relaxed in r²SCAN with the channel's inner planes held. The barriers use this stack's line-up, HSE06 edges for the channel, and dielectric-dependent PBE0 edges for the vibrating glass. The channel is two mirrored halves, whose backs are capped with hydrogen and face each other across a gap.", "check_against_measurements": {"summary": "Barriers for holes were compared with 18 photoemission values from three groups, mostly of simple oxides on GaN. A change of insulator within one group's values was 0.63 eV off, against 1.03 eV for predicting no change, but among the metal oxides alone it was hardly better than predicting no change. Barriers for electrons failed the same check (1.6 eV off, no better than no change), and oxynitrides, the interface's own dipole and the other properties are unchecked.", "properties": {"barrier for holes": {"bar": "missed, with an error in a change of 0.63 eV, where 0.5 was allowed and predicting no change gives 1.03", "least_change_taken_as_resolved": "0.65 eV"}}, "failed": {"barrier for electrons": "an error in a change of 1.63 eV, against a bar of 0.50 and 1.60 for predicting no change"}}, "known_limit": "Against 12 measured cases on GaN and SiC, ten of this method's conduction edges were within about 0.8 eV, as often high as low. MgO's was about 3 eV too low, and that of an oxide of Al and Ti 1.5 eV too high. So a change in the barrier for electrons between insulators was no better than predicting none.", "caveats": ["By our own rule, a cell is partly crystallised if its cations' strongest Bragg peak is over half a perfect crystal's. Glassy ones have 0.15 to 0.4 of it, and some lie between.", "The hybrid's gaps of these glasses can miss those of real films by about 2 eV either way. Silica's is 9.9 eV against a measured 8.9 (Afanas'ev and Stesmans, 2000), and MgO's barriers on GaN are 2.3 eV for holes and 0.1 for electrons, against a measured 1.2 and 2.8 (Supardan and colleagues, 2019)."], "quench_ps": 14.1, "partly_crystallised": false, "strongest_bragg_peak_of_the_cations": 0.31, "barriers_ev": {"electrons": 1.669, "holes": 0.969}, "r2scan_gap_at_one_k_point_ev": 2.414, "largest_force_left_ev_angstrom": 0.143, "structure_from_learned_potential": {"lattice_angstrom": [[9.567, 5.524, 0.0], [-9.567, 5.524, 0.0], [0.0, 0.0, 45.097]], "sites_fractional": [["Ga", 0.9967, 0.4979, 0.622], ["Ga", 0.1638, 0.8337, 0.6224], ["Ga", 0.9934, 0.999, 0.6191], ["Ga", 0.166, 0.3298, 0.6218], ["Ga", 0.3292, 0.6628, 0.6236], ["Ga", 0.3292, 0.1627, 0.6208], ["Ga", 0.4951, 0.4971, 0.6209], ["Ga", 0.6636, 0.8337, 0.6216], ["Ga", 0.4975, 0.9963, 0.6225], ["Ga", 0.6599, 0.3316, 0.6228], ["Ga", 0.8342, 0.6672, 0.6207], ["Ga", 0.8297, 0.1678, 0.6206], ["N", 0.1636, 0.6659, 0.6088], ["N", 0.3311, 0.997, 0.608], ["N", 0.1639, 0.1643, 0.6071], ["N", 0.33, 0.4985, 0.6077], ["N", 0.4947, 0.829, 0.6081], ["N", 0.4953, 0.3302, 0.6073], ["N", 0.6646, 0.6661, 0.6085], ["N", 0.8272, 0.0004, 0.6065], ["N", 0.6618, 0.1663, 0.6082], ["N", 0.8294, 0.4961, 0.6079], ["N", 0.9982, 0.8335, 0.607], ["N", 0.0002, 0.333, 0.6082], ["Ga", 0.1668, 0.6668, 0.565], ["Ga", 0.3332, 0.9994, 0.5646], ["Ga", 0.1668, 0.1669, 0.564], ["Ga", 0.3329, 0.5003, 0.5645], ["Ga", 0.499, 0.8326, 0.5648], ["Ga", 0.4998, 0.3328, 0.5642], ["Ga", 0.6664, 0.6668, 0.5646], ["Ga", 0.8321, 1.0, 0.5637], ["Ga", 0.6656, 0.1666, 0.5647], ["Ga", 0.8327, 0.4989, 0.5646], ["Ga", 0.0002, 0.8332, 0.564], ["Ga", 0.0004, 0.3335, 0.5645], ["N", 0.0, 0.5, 0.5504], ["N", 0.1667, 0.8333, 0.5504], ["N", 0.0, 0.0, 0.5504], ["N", 0.1667, 0.3333, 0.5504], ["N", 0.3333, 0.6667, 0.5504], ["N", 0.3333, 0.1667, 0.5504], ["N", 0.5, 0.5, 0.5504], ["N", 0.6667, 0.8333, 0.5504], ["N", 0.5, 0.0, 0.5504], ["N", 0.6667, 0.3333, 0.5504], ["N", 0.8333, 0.6667, 0.5504], ["N", 0.8333, 0.1667, 0.5504], ["Ga", 0.0, 0.5, 0.507], ["Ga", 0.1667, 0.8333, 0.507], ["Ga", 0.0, 0.0, 0.507], ["Ga", 0.1667, 0.3333, 0.507], ["Ga", 0.3333, 0.6667, 0.507], ["Ga", 0.3333, 0.1667, 0.507], ["Ga", 0.5, 0.5, 0.507], ["Ga", 0.6667, 0.8333, 0.507], ["Ga", 0.5, 0.0, 0.507], ["Ga", 0.6667, 0.3333, 0.507], ["Ga", 0.8333, 0.6667, 0.507], ["Ga", 0.8333, 0.1667, 0.507], ["N", 0.1667, 0.6667, 0.4928], ["N", 0.3333, 1.0, 0.4928], ["N", 0.1667, 0.1667, 0.4928], ["N", 0.3333, 0.5, 0.4928], ["N", 0.5, 0.8333, 0.4928], ["N", 0.5, 0.3333, 0.4928], ["N", 0.6667, 0.6667, 0.4928], ["N", 0.8333, 1.0, 0.4928], ["N", 0.6667, 0.1667, 0.4928], ["N", 0.8333, 0.5, 0.4928], ["N", 0.0, 0.8333, 0.4928], ["N", 1.0, 0.3333, 0.4928], ["Ga", 0.1667, 0.6667, 0.4494], ["Ga", 0.3333, 1.0, 0.4494], ["Ga", 0.1667, 0.1667, 0.4494], ["Ga", 0.3333, 0.5, 0.4494], ["Ga", 0.5, 0.8333, 0.4494], ["Ga", 0.5, 0.3333, 0.4494], ["Ga", 0.6667, 0.6667, 0.4494], ["Ga", 0.8333, 1.0, 0.4494], ["Ga", 0.6667, 0.1667, 0.4494], ["Ga", 0.8333, 0.5, 0.4494], ["Ga", 0.0, 0.8333, 0.4494], ["Ga", 1.0, 0.3333, 0.4494], ["N", 0.0, 0.5, 0.4352], ["N", 0.1667, 0.8333, 0.4352], ["N", 0.0, 0.0, 0.4352], ["N", 0.1667, 0.3333, 0.4352], ["N", 0.3333, 0.6667, 0.4352], ["N", 0.3333, 0.1667, 0.4352], ["N", 0.5, 0.5, 0.4352], ["N", 0.6667, 0.8333, 0.4352], ["N", 0.5, 0.0, 0.4352], ["N", 0.6667, 0.3333, 0.4352], ["N", 0.8333, 0.6667, 0.4352], ["N", 0.8333, 0.1667, 0.4352], ["Ga", 0.0, 0.5, 0.3918], ["Ga", 0.1667, 0.8333, 0.3918], ["Ga", 0.0, 0.0, 0.3918], ["Ga", 0.1667, 0.3333, 0.3918], ["Ga", 0.3333, 0.6667, 0.3918], ["Ga", 0.3333, 0.1667, 0.3918], ["Ga", 0.5, 0.5, 0.3918], ["Ga", 0.6667, 0.8333, 0.3918], ["Ga", 0.5, 0.0, 0.3918], ["Ga", 0.6667, 0.3333, 0.3918], ["Ga", 0.8333, 0.6667, 0.3918], ["Ga", 0.8333, 0.1667, 0.3918], ["N", 0.1667, 0.6667, 0.3776], ["N", 0.3333, 1.0, 0.3776], ["N", 0.1667, 0.1667, 0.3776], ["N", 0.3333, 0.5, 0.3776], ["N", 0.5, 0.8333, 0.3776], ["N", 0.5, 0.3333, 0.3776], ["N", 0.6667, 0.6667, 0.3776], ["N", 0.8333, 1.0, 0.3776], ["N", 0.6667, 0.1667, 0.3776], ["N", 0.8333, 0.5, 0.3776], ["N", 0.0, 0.8333, 0.3776], ["N", 1.0, 0.3333, 0.3776], ["H", 0.3333, 1.0, 0.355], ["H", 0.1667, 0.1667, 0.355], ["H", 0.3333, 0.5, 0.355], ["H", 0.5, 0.8333, 0.355], ["H", 0.6667, 0.6667, 0.355], ["H", 0.6667, 0.1667, 0.355], ["H", 0.8333, 0.5, 0.355], ["H", 0.0, 0.8333, 0.355], ["H", 1.0, 0.3333, 0.355], ["Ga", 0.0027, 0.4998, 0.0022], ["Ga", 0.1618, 0.829, 0.9979], ["Ga", 0.0042, 0.0006, 0.0007], ["Ga", 0.1685, 0.3377, 0.999], ["Ga", 0.3353, 0.6725, 0.0011], ["Ga", 0.3382, 0.1725, 0.9996], ["Ga", 0.5018, 0.5036, 0.0089], ["Ga", 0.6663, 0.8372, 0.0013], ["Ga", 0.5027, 0.9991, 0.9967], ["Ga", 0.6741, 0.3346, 0.9986], ["Ga", 0.8319, 0.6681, 0.0012], ["Ga", 0.8415, 0.1694, 0.9989], ["N", 0.1684, 0.6691, 0.015], ["N", 0.3355, 0.0018, 0.0116], ["N", 0.1719, 0.1715, 0.0136], ["N", 0.3344, 0.5031, 0.0147], ["N", 0.5013, 0.8376, 0.0149], ["N", 0.5071, 0.3371, 0.0137], ["N", 0.667, 0.6708, 0.0158], ["N", 0.8361, 0.001, 0.0143], ["N", 0.6692, 0.1667, 0.0124], ["N", 0.833, 0.5005, 0.0143], ["N", 0.9994, 0.8326, 0.0149], ["N", 0.0032, 0.3333, 0.0153], ["Ga", 0.1667, 0.6677, 0.0578], ["Ga", 0.3337, 0.9992, 0.0562], ["Ga", 0.1673, 0.1674, 0.0572], ["Ga", 0.3309, 0.5002, 0.0586], ["Ga", 0.5002, 0.8346, 0.0577], ["Ga", 0.5011, 0.3315, 0.0584], ["Ga", 0.6689, 0.6694, 0.0592], ["Ga", 0.8342, 0.0008, 0.0575], ["Ga", 0.6669, 0.1659, 0.0565], ["Ga", 0.8331, 0.4997, 0.0576], ["Ga", 0.0008, 0.8336, 0.0577], ["Ga", 1.0, 0.3327, 0.0579], ["N", 0.0, 0.5, 0.0718], ["N", 0.1667, 0.8333, 0.0718], ["N", 0.0, 0.0, 0.0718], ["N", 0.1667, 0.3333, 0.0718], ["N", 0.3333, 0.6667, 0.0718], ["N", 0.3333, 0.1667, 0.0718], ["N", 0.5, 0.5, 0.0718], ["N", 0.6667, 0.8333, 0.0718], ["N", 0.5, 0.0, 0.0718], ["N", 0.6667, 0.3333, 0.0718], ["N", 0.8333, 0.6667, 0.0718], ["N", 0.8333, 0.1667, 0.0718], ["Ga", 0.0, 0.5, 0.1152], ["Ga", 0.1667, 0.8333, 0.1152], ["Ga", 0.0, 0.0, 0.1152], ["Ga", 0.1667, 0.3333, 0.1152], ["Ga", 0.3333, 0.6667, 0.1152], ["Ga", 0.3333, 0.1667, 0.1152], ["Ga", 0.5, 0.5, 0.1152], ["Ga", 0.6667, 0.8333, 0.1152], ["Ga", 0.5, 0.0, 0.1152], ["Ga", 0.6667, 0.3333, 0.1152], ["Ga", 0.8333, 0.6667, 0.1152], ["Ga", 0.8333, 0.1667, 0.1152], ["N", 0.1667, 0.6667, 0.1294], ["N", 0.3333, 1.0, 0.1294], ["N", 0.1667, 0.1667, 0.1294], ["N", 0.3333, 0.5, 0.1294], ["N", 0.5, 0.8333, 0.1294], ["N", 0.5, 0.3333, 0.1294], ["N", 0.6667, 0.6667, 0.1294], ["N", 0.8333, 1.0, 0.1294], ["N", 0.6667, 0.1667, 0.1294], ["N", 0.8333, 0.5, 0.1294], ["N", 0.0, 0.8333, 0.1294], ["N", 1.0, 0.3333, 0.1294], ["Ga", 0.1667, 0.6667, 0.1728], ["Ga", 0.3333, 1.0, 0.1728], ["Ga", 0.1667, 0.1667, 0.1728], ["Ga", 0.3333, 0.5, 0.1728], ["Ga", 0.5, 0.8333, 0.1728], ["Ga", 0.5, 0.3333, 0.1728], ["Ga", 0.6667, 0.6667, 0.1728], ["Ga", 0.8333, 1.0, 0.1728], ["Ga", 0.6667, 0.1667, 0.1728], ["Ga", 0.8333, 0.5, 0.1728], ["Ga", 0.0, 0.8333, 0.1728], ["Ga", 1.0, 0.3333, 0.1728], ["N", 0.0, 0.5, 0.187], ["N", 0.1667, 0.8333, 0.187], ["N", 0.0, 0.0, 0.187], ["N", 0.1667, 0.3333, 0.187], ["N", 0.3333, 0.6667, 0.187], ["N", 0.3333, 0.1667, 0.187], ["N", 0.5, 0.5, 0.187], ["N", 0.6667, 0.8333, 0.187], ["N", 0.5, 0.0, 0.187], ["N", 0.6667, 0.3333, 0.187], ["N", 0.8333, 0.6667, 0.187], ["N", 0.8333, 0.1667, 0.187], ["Ga", 0.0, 0.5, 0.2304], ["Ga", 0.1667, 0.8333, 0.2304], ["Ga", 0.0, 0.0, 0.2304], ["Ga", 0.1667, 0.3333, 0.2304], ["Ga", 0.3333, 0.6667, 0.2304], ["Ga", 0.3333, 0.1667, 0.2304], ["Ga", 0.5, 0.5, 0.2304], ["Ga", 0.6667, 0.8333, 0.2304], ["Ga", 0.5, 0.0, 0.2304], ["Ga", 0.6667, 0.3333, 0.2304], ["Ga", 0.8333, 0.6667, 0.2304], ["Ga", 0.8333, 0.1667, 0.2304], ["N", 0.1667, 0.6667, 0.2446], ["N", 0.3333, 1.0, 0.2446], ["N", 0.1667, 0.1667, 0.2446], ["N", 0.3333, 0.5, 0.2446], ["N", 0.5, 0.8333, 0.2446], ["N", 0.5, 0.3333, 0.2446], ["N", 0.6667, 0.6667, 0.2446], ["N", 0.8333, 1.0, 0.2446], ["N", 0.6667, 0.1667, 0.2446], ["N", 0.8333, 0.5, 0.2446], ["N", 0.0, 0.8333, 0.2446], ["N", 1.0, 0.3333, 0.2446], ["H", 0.3333, 1.0, 0.2672], ["H", 0.1667, 0.1667, 0.2672], ["H", 0.3333, 0.5, 0.2672], ["H", 0.5, 0.8333, 0.2672], ["H", 0.6667, 0.6667, 0.2672], ["H", 0.6667, 0.1667, 0.2672], ["H", 0.8333, 0.5, 0.2672], ["H", 0.0, 0.8333, 0.2672], ["H", 1.0, 0.3333, 0.2672], ["O", 0.4578, 0.5985, 0.8352], ["O", 0.8424, 0.2737, 0.8893], ["O", 0.5127, 0.3929, 0.7147], ["Lu", 0.4849, 0.8132, 0.691], ["Hf", 0.9942, 0.2782, 0.8619], ["Lu", 0.3269, 0.4921, 0.8749], ["O", 0.6133, 0.2155, 0.8516], ["O", 0.8687, 0.3025, 0.831], ["Lu", 0.9463, 0.3148, 0.7619], ["O", 0.1465, 0.6352, 0.7146], ["O", 0.6429, 0.7571, 0.9048], ["O", 0.7148, 0.4407, 0.9008], ["Hf", 0.6737, 0.5342, 0.6872], ["Hf", 0.6452, 0.6111, 0.8071], ["O", 0.511, 0.1278, 0.785], ["O", 0.9544, 0.5723, 0.8486], ["O", 0.6449, 0.3323, 0.6643], ["Lu", 0.7328, 0.9305, 0.8728], ["O", 0.4561, 0.4662, 0.7831], ["O", 0.1403, 0.821, 0.9581], ["O", 0.6751, 0.9659, 0.7184], ["O", 0.1484, 0.7814, 0.7804], ["O", 0.4912, 0.9868, 0.6633], ["O", 0.2922, 0.4247, 0.7189], ["Lu", 0.4378, 0.9777, 0.8698], ["O", 0.9635, 0.5035, 0.7756], ["O", 0.3558, 0.6522, 0.9041], ["Hf", 0.5016, 0.8019, 0.9316], ["Hf", 0.8239, 0.0192, 0.6846], ["Hf", 0.5744, 0.051, 0.7503], ["O", 0.4929, 0.474, 0.6618], ["O", 0.9687, 0.0011, 0.6594], ["O", 0.9689, 0.3214, 0.7163], ["Lu", 0.1683, 0.5271, 0.9334], ["O", 0.0121, 0.9999, 0.96], ["O", 0.8624, 0.1712, 0.9586], ["Lu", 0.2664, 0.4055, 0.8062], ["Lu", 0.1573, 0.4714, 0.6915], ["Hf", 0.7933, 0.395, 0.8626], ["O", 0.6538, 0.678, 0.7094], ["O", 0.371, 0.2069, 0.9584], ["O", 0.8672, 0.0336, 0.9085], ["Lu", 0.6925, 0.6206, 0.8809], ["Lu", 0.1042, 0.1007, 0.7563], ["Hf", 0.0152, 0.6669, 0.6893], ["O", 0.3066, 0.8037, 0.8347], ["O", 0.2901, 0.3047, 0.8469], ["O", 0.7599, 0.1237, 0.7724], ["O", 0.7972, 0.6573, 0.9612], ["O", 0.1288, 0.3476, 0.8974], ["O", 0.1847, 0.3262, 0.6629], ["O", 0.0006, 0.4957, 0.9623], ["Lu", 0.4534, 0.11, 0.6919], ["Lu", 0.0973, 0.9784, 0.6903], ["O", 0.4738, 0.4329, 0.8978], ["O", 0.83, 0.5207, 0.7108], ["Lu", 0.9228, 0.6722, 0.7605], ["O", 0.4567, 0.8808, 0.779], ["O", 0.1039, 0.2765, 0.7756], ["O", 0.5916, 0.9465, 0.839], ["O", 0.3433, 0.0813, 0.8466], ["Lu", 0.9316, 0.8916, 0.816], ["Lu", 0.4713, 0.2915, 0.8603], ["O", 0.1489, 0.4485, 0.841], ["Lu", 0.8063, 0.3234, 0.6915], ["Lu", 0.096, 0.6054, 0.8133], ["Lu", 0.6718, 0.1374, 0.8145], ["Hf", 0.5239, 0.3268, 0.9293], ["O", 0.9279, 0.9027, 0.7689], ["O", 0.0186, 0.8016, 0.7192], ["O", 0.517, 0.989, 0.9553], ["O", 0.3248, 0.6492, 0.6645], ["Lu", 0.8336, 0.843, 0.9359], ["Lu", 0.0686, 0.7418, 0.8796], ["O", 0.6925, 0.6214, 0.7605], ["O", 0.9939, 0.4925, 0.6638], ["O", 0.9551, 0.0875, 0.8474], ["O", 0.0351, 0.5684, 0.9056], ["Lu", 0.7385, 0.8404, 0.7474], ["O", 0.166, 0.0903, 0.9058], ["O", 0.6542, 0.8244, 0.9604], ["O", 0.2512, 0.141, 0.7175], ["O", 0.8292, 0.1766, 0.6622], ["O", 0.747, 0.7725, 0.8459], ["O", 0.2671, 0.8813, 0.8978], ["O", 0.4502, 0.6957, 0.7342], ["O", 0.9447, 0.0146, 0.7173], ["Lu", 0.2594, 0.0004, 0.9331], ["O", 0.4753, 0.1693, 0.9048], ["O", 0.2788, 0.6059, 0.7908], ["O", 0.851, 0.6786, 0.8043], ["O", 0.343, 0.6814, 0.9605], ["O", 0.667, 0.8581, 0.6625], ["Hf", 0.4563, 0.7652, 0.8139], ["O", 0.844, 0.6579, 0.6616], ["Lu", 0.1551, 0.0847, 0.8596], ["Lu", 0.283, 0.7337, 0.7515], ["Hf", 0.4897, 0.5369, 0.7405], ["O", 0.3151, 0.1499, 0.6625], ["O", 0.0695, 0.8777, 0.8452], ["Lu", 0.0544, 0.1754, 0.9323], ["O", 0.6353, 0.7838, 0.7924], ["O", 0.5844, 0.9661, 0.9009], ["O", 0.1779, 0.3592, 0.9588], ["O", 0.1417, 0.836, 0.6635], ["O", 0.6309, 0.2018, 0.72], ["O", 0.6813, 0.3347, 0.9555], ["O", 0.6476, 0.4752, 0.8425], ["Hf", 0.3334, 0.3178, 0.6885], ["Lu", 0.2943, 0.9756, 0.804], ["O", 0.4033, 0.932, 0.7219], ["Lu", 0.8837, 0.555, 0.9358], ["Lu", 0.7107, 0.1493, 0.9292], ["O", 0.1679, 0.0672, 0.7982], ["O", 0.8921, 0.7293, 0.9035]]}, "structure_after_r2scan": {"lattice_angstrom": [[9.567, 5.524, 0.0], [-9.567, 5.524, 0.0], [0.0, 0.0, 45.097]], "sites_fractional": [["Ga", 0.9975, 0.4968, 0.6222], ["Ga", 0.1647, 0.8332, 0.6224], ["Ga", 0.9936, 0.9985, 0.6191], ["Ga", 0.167, 0.329, 0.6219], ["Ga", 0.3299, 0.6618, 0.6239], ["Ga", 0.3299, 0.1619, 0.6208], ["Ga", 0.496, 0.4965, 0.621], ["Ga", 0.6645, 0.8335, 0.622], ["Ga", 0.4977, 0.9953, 0.6229], ["Ga", 0.6609, 0.3314, 0.6229], ["Ga", 0.8352, 0.6665, 0.6209], ["Ga", 0.8299, 0.1669, 0.621], ["N", 0.1643, 0.6652, 0.6089], ["N", 0.3319, 0.9964, 0.6079], ["N", 0.1643, 0.1633, 0.607], ["N", 0.3308, 0.4978, 0.6077], ["N", 0.4956, 0.8285, 0.6082], ["N", 0.496, 0.3297, 0.6072], ["N", 0.6656, 0.6659, 0.6086], ["N", 0.8275, 0.0, 0.6065], ["N", 0.6621, 0.1654, 0.6083], ["N", 0.8307, 0.496, 0.6079], ["N", 0.999, 0.8333, 0.607], ["N", 0.0006, 0.3319, 0.6083], ["Ga", 0.1669, 0.6667, 0.5653], ["Ga", 0.3334, 0.9993, 0.5647], ["Ga", 0.1669, 0.1669, 0.5641], ["Ga", 0.333, 0.5002, 0.5647], ["Ga", 0.4991, 0.8326, 0.5651], ["Ga", 0.4999, 0.3328, 0.5644], ["Ga", 0.6666, 0.6669, 0.5648], ["Ga", 0.832, 1.0, 0.5639], ["Ga", 0.6656, 0.1665, 0.565], ["Ga", 0.8329, 0.499, 0.5647], ["Ga", 0.0003, 0.8332, 0.5642], ["Ga", 0.0005, 0.3334, 0.5648], ["N", 0.0, 0.5, 0.5504], ["N", 0.1667, 0.8333, 0.5504], ["N", 0.0, 0.0, 0.5504], ["N", 0.1667, 0.3333, 0.5504], ["N", 0.3333, 0.6667, 0.5504], ["N", 0.3333, 0.1667, 0.5504], ["N", 0.5, 0.5, 0.5504], ["N", 0.6667, 0.8333, 0.5504], ["N", 0.5, 0.0, 0.5504], ["N", 0.6667, 0.3333, 0.5504], ["N", 0.8333, 0.6667, 0.5504], ["N", 0.8333, 0.1667, 0.5504], ["Ga", 0.0, 0.5, 0.507], ["Ga", 0.1667, 0.8333, 0.507], ["Ga", 0.0, 0.0, 0.507], ["Ga", 0.1667, 0.3333, 0.507], ["Ga", 0.3333, 0.6667, 0.507], ["Ga", 0.3333, 0.1667, 0.507], ["Ga", 0.5, 0.5, 0.507], ["Ga", 0.6667, 0.8333, 0.507], ["Ga", 0.5, 0.0, 0.507], ["Ga", 0.6667, 0.3333, 0.507], ["Ga", 0.8333, 0.6667, 0.507], ["Ga", 0.8333, 0.1667, 0.507], ["N", 0.1667, 0.6667, 0.4928], ["N", 0.3333, 1.0, 0.4928], ["N", 0.1667, 0.1667, 0.4928], ["N", 0.3333, 0.5, 0.4928], ["N", 0.5, 0.8333, 0.4928], ["N", 0.5, 0.3333, 0.4928], ["N", 0.6667, 0.6667, 0.4928], ["N", 0.8333, 1.0, 0.4928], ["N", 0.6667, 0.1667, 0.4928], ["N", 0.8333, 0.5, 0.4928], ["N", 0.0, 0.8333, 0.4928], ["N", 1.0, 0.3333, 0.4928], ["Ga", 0.1667, 0.6667, 0.4494], ["Ga", 0.3333, 1.0, 0.4494], ["Ga", 0.1667, 0.1667, 0.4494], ["Ga", 0.3333, 0.5, 0.4494], ["Ga", 0.5, 0.8333, 0.4494], ["Ga", 0.5, 0.3333, 0.4494], ["Ga", 0.6667, 0.6667, 0.4494], ["Ga", 0.8333, 1.0, 0.4494], ["Ga", 0.6667, 0.1667, 0.4494], ["Ga", 0.8333, 0.5, 0.4494], ["Ga", 0.0, 0.8333, 0.4494], ["Ga", 1.0, 0.3333, 0.4494], ["N", 0.0, 0.5, 0.4352], ["N", 0.1667, 0.8333, 0.4352], ["N", 0.0, 0.0, 0.4352], ["N", 0.1667, 0.3333, 0.4352], ["N", 0.3333, 0.6667, 0.4352], ["N", 0.3333, 0.1667, 0.4352], ["N", 0.5, 0.5, 0.4352], ["N", 0.6667, 0.8333, 0.4352], ["N", 0.5, 0.0, 0.4352], ["N", 0.6667, 0.3333, 0.4352], ["N", 0.8333, 0.6667, 0.4352], ["N", 0.8333, 0.1667, 0.4352], ["Ga", 0.0, 0.5, 0.3918], ["Ga", 0.1667, 0.8333, 0.3918], ["Ga", 0.0, 0.0, 0.3918], ["Ga", 0.1667, 0.3333, 0.3918], ["Ga", 0.3333, 0.6667, 0.3918], ["Ga", 0.3333, 0.1667, 0.3918], ["Ga", 0.5, 0.5, 0.3918], ["Ga", 0.6667, 0.8333, 0.3918], ["Ga", 0.5, 0.0, 0.3918], ["Ga", 0.6667, 0.3333, 0.3918], ["Ga", 0.8333, 0.6667, 0.3918], ["Ga", 0.8333, 0.1667, 0.3918], ["N", 0.1667, 0.6667, 0.3776], ["N", 0.3333, 1.0, 0.3776], ["N", 0.1667, 0.1667, 0.3776], ["N", 0.3333, 0.5, 0.3776], ["N", 0.5, 0.8333, 0.3776], ["N", 0.5, 0.3333, 0.3776], ["N", 0.6667, 0.6667, 0.3776], ["N", 0.8333, 1.0, 0.3776], ["N", 0.6667, 0.1667, 0.3776], ["N", 0.8333, 0.5, 0.3776], ["N", 0.0, 0.8333, 0.3776], ["N", 1.0, 0.3333, 0.3776], ["H", 0.3333, 1.0, 0.355], ["H", 0.1667, 0.1667, 0.355], ["H", 0.3333, 0.5, 0.355], ["H", 0.5, 0.8333, 0.355], ["H", 0.6667, 0.6667, 0.355], ["H", 0.6667, 0.1667, 0.355], ["H", 0.8333, 0.5, 0.355], ["H", 0.0, 0.8333, 0.355], ["H", 1.0, 0.3333, 0.355], ["Ga", 0.0042, 0.5004, 0.0023], ["Ga", 0.1628, 0.8304, 0.9984], ["Ga", 0.0038, 0.0003, 0.0012], ["Ga", 0.1686, 0.3368, 0.9992], ["Ga", 0.3359, 0.6732, 0.0006], ["Ga", 0.3394, 0.1735, 0.9995], ["Ga", 0.5025, 0.5047, 0.0083], ["Ga", 0.6669, 0.8376, 0.0008], ["Ga", 0.5013, 0.9994, 0.9964], ["Ga", 0.6748, 0.3357, 0.9987], ["Ga", 0.8331, 0.6682, 0.0013], ["Ga", 0.8406, 0.1686, 0.9978], ["N", 0.1699, 0.6699, 0.0152], ["N", 0.3361, 0.0033, 0.0122], ["N", 0.1728, 0.1714, 0.0138], ["N", 0.3347, 0.5037, 0.0147], ["N", 0.5021, 0.8386, 0.0146], ["N", 0.5081, 0.3385, 0.014], ["N", 0.6679, 0.6718, 0.0157], ["N", 0.8357, 0.0016, 0.0143], ["N", 0.669, 0.1667, 0.0122], ["N", 0.8343, 0.5008, 0.0146], ["N", 0.9999, 0.8326, 0.0152], ["N", 0.0025, 0.3321, 0.015], ["Ga", 0.167, 0.6678, 0.0577], ["Ga", 0.3339, 0.9995, 0.0562], ["Ga", 0.1674, 0.1674, 0.0571], ["Ga", 0.331, 0.5003, 0.0583], ["Ga", 0.5003, 0.8348, 0.0574], ["Ga", 0.5013, 0.3319, 0.0582], ["Ga", 0.6689, 0.6695, 0.0589], ["Ga", 0.8339, 0.0011, 0.0572], ["Ga", 0.667, 0.1657, 0.0562], ["Ga", 0.8332, 0.4997, 0.0576], ["Ga", 0.0008, 0.8335, 0.0577], ["Ga", 0.9996, 0.3322, 0.0575], ["N", 0.0, 0.5, 0.0718], ["N", 0.1667, 0.8333, 0.0718], ["N", 0.0, 0.0, 0.0718], ["N", 0.1667, 0.3333, 0.0718], ["N", 0.3333, 0.6667, 0.0718], ["N", 0.3333, 0.1667, 0.0718], ["N", 0.5, 0.5, 0.0718], ["N", 0.6667, 0.8333, 0.0718], ["N", 0.5, 0.0, 0.0718], ["N", 0.6667, 0.3333, 0.0718], ["N", 0.8333, 0.6667, 0.0718], ["N", 0.8333, 0.1667, 0.0718], ["Ga", 0.0, 0.5, 0.1152], ["Ga", 0.1667, 0.8333, 0.1152], ["Ga", 0.0, 0.0, 0.1152], ["Ga", 0.1667, 0.3333, 0.1152], ["Ga", 0.3333, 0.6667, 0.1152], ["Ga", 0.3333, 0.1667, 0.1152], ["Ga", 0.5, 0.5, 0.1152], ["Ga", 0.6667, 0.8333, 0.1152], ["Ga", 0.5, 0.0, 0.1152], ["Ga", 0.6667, 0.3333, 0.1152], ["Ga", 0.8333, 0.6667, 0.1152], ["Ga", 0.8333, 0.1667, 0.1152], ["N", 0.1667, 0.6667, 0.1294], ["N", 0.3333, 1.0, 0.1294], ["N", 0.1667, 0.1667, 0.1294], ["N", 0.3333, 0.5, 0.1294], ["N", 0.5, 0.8333, 0.1294], ["N", 0.5, 0.3333, 0.1294], ["N", 0.6667, 0.6667, 0.1294], ["N", 0.8333, 1.0, 0.1294], ["N", 0.6667, 0.1667, 0.1294], ["N", 0.8333, 0.5, 0.1294], ["N", 0.0, 0.8333, 0.1294], ["N", 1.0, 0.3333, 0.1294], ["Ga", 0.1667, 0.6667, 0.1728], ["Ga", 0.3333, 1.0, 0.1728], ["Ga", 0.1667, 0.1667, 0.1728], ["Ga", 0.3333, 0.5, 0.1728], ["Ga", 0.5, 0.8333, 0.1728], ["Ga", 0.5, 0.3333, 0.1728], ["Ga", 0.6667, 0.6667, 0.1728], ["Ga", 0.8333, 1.0, 0.1728], ["Ga", 0.6667, 0.1667, 0.1728], ["Ga", 0.8333, 0.5, 0.1728], ["Ga", 0.0, 0.8333, 0.1728], ["Ga", 1.0, 0.3333, 0.1728], ["N", 0.0, 0.5, 0.187], ["N", 0.1667, 0.8333, 0.187], ["N", 0.0, 0.0, 0.187], ["N", 0.1667, 0.3333, 0.187], ["N", 0.3333, 0.6667, 0.187], ["N", 0.3333, 0.1667, 0.187], ["N", 0.5, 0.5, 0.187], ["N", 0.6667, 0.8333, 0.187], ["N", 0.5, 0.0, 0.187], ["N", 0.6667, 0.3333, 0.187], ["N", 0.8333, 0.6667, 0.187], ["N", 0.8333, 0.1667, 0.187], ["Ga", 0.0, 0.5, 0.2304], ["Ga", 0.1667, 0.8333, 0.2304], ["Ga", 0.0, 0.0, 0.2304], ["Ga", 0.1667, 0.3333, 0.2304], ["Ga", 0.3333, 0.6667, 0.2304], ["Ga", 0.3333, 0.1667, 0.2304], ["Ga", 0.5, 0.5, 0.2304], ["Ga", 0.6667, 0.8333, 0.2304], ["Ga", 0.5, 0.0, 0.2304], ["Ga", 0.6667, 0.3333, 0.2304], ["Ga", 0.8333, 0.6667, 0.2304], ["Ga", 0.8333, 0.1667, 0.2304], ["N", 0.1667, 0.6667, 0.2446], ["N", 0.3333, 1.0, 0.2446], ["N", 0.1667, 0.1667, 0.2446], ["N", 0.3333, 0.5, 0.2446], ["N", 0.5, 0.8333, 0.2446], ["N", 0.5, 0.3333, 0.2446], ["N", 0.6667, 0.6667, 0.2446], ["N", 0.8333, 1.0, 0.2446], ["N", 0.6667, 0.1667, 0.2446], ["N", 0.8333, 0.5, 0.2446], ["N", 0.0, 0.8333, 0.2446], ["N", 1.0, 0.3333, 0.2446], ["H", 0.3333, 1.0, 0.2672], ["H", 0.1667, 0.1667, 0.2672], ["H", 0.3333, 0.5, 0.2672], ["H", 0.5, 0.8333, 0.2672], ["H", 0.6667, 0.6667, 0.2672], ["H", 0.6667, 0.1667, 0.2672], ["H", 0.8333, 0.5, 0.2672], ["H", 0.0, 0.8333, 0.2672], ["H", 1.0, 0.3333, 0.2672], ["O", 0.4662, 0.5986, 0.8352], ["O", 0.8464, 0.2675, 0.8884], ["O", 0.5157, 0.3913, 0.7143], ["Lu", 0.4871, 0.81, 0.6913], ["Hf", 0.0013, 0.2777, 0.8615], ["Lu", 0.3342, 0.4908, 0.8742], ["O", 0.6208, 0.2138, 0.8513], ["O", 0.878, 0.3058, 0.8302], ["Lu", 0.9528, 0.3123, 0.7617], ["O", 0.1483, 0.6319, 0.7146], ["O", 0.6483, 0.7553, 0.9042], ["O", 0.72, 0.4359, 0.9006], ["Hf", 0.6767, 0.5336, 0.6872], ["Hf", 0.6516, 0.6098, 0.8067], ["O", 0.5196, 0.1278, 0.7856], ["O", 0.9642, 0.5738, 0.8494], ["O", 0.6499, 0.3352, 0.6641], ["Lu", 0.7435, 0.9317, 0.8724], ["O", 0.4616, 0.464, 0.7829], ["O", 0.149, 0.8272, 0.9588], ["O", 0.6773, 0.9616, 0.7189], ["O", 0.1524, 0.7793, 0.781], ["O", 0.4887, 0.9822, 0.6636], ["O", 0.2923, 0.4175, 0.719], ["Lu", 0.4468, 0.976, 0.869], ["O", 0.9725, 0.5023, 0.7752], ["O", 0.3618, 0.6461, 0.9045], ["Hf", 0.5042, 0.7998, 0.9306], ["Hf", 0.8265, 0.02, 0.6852], ["Hf", 0.5785, 0.0486, 0.7506], ["O", 0.4955, 0.4745, 0.6617], ["O", 0.9685, 0.0011, 0.6592], ["O", 0.9688, 0.3152, 0.7158], ["Lu", 0.1725, 0.5217, 0.9333], ["O", 0.0053, 0.9979, 0.9611], ["O", 0.8527, 0.1671, 0.9574], ["Lu", 0.2718, 0.4012, 0.806], ["Lu", 0.1591, 0.4674, 0.6918], ["Hf", 0.8014, 0.3949, 0.8621], ["O", 0.6559, 0.6762, 0.7095], ["O", 0.3801, 0.2101, 0.9588], ["O", 0.8903, 0.0238, 0.9066], ["Lu", 0.7019, 0.6215, 0.8803], ["Lu", 0.111, 0.0973, 0.7562], ["Hf", 0.0182, 0.6652, 0.6893], ["O", 0.3138, 0.8033, 0.8349], ["O", 0.2962, 0.3011, 0.8466], ["O", 0.7657, 0.1223, 0.7719], ["O", 0.8011, 0.6557, 0.9615], ["O", 0.1357, 0.3427, 0.897], ["O", 0.1878, 0.3249, 0.6627], ["O", 0.0075, 0.4992, 0.9626], ["Lu", 0.4466, 0.1003, 0.6931], ["Lu", 0.0977, 0.9765, 0.69], ["O", 0.4811, 0.4329, 0.897], ["O", 0.8329, 0.5197, 0.7109], ["Lu", 0.9279, 0.6686, 0.7603], ["O", 0.4596, 0.8792, 0.779], ["O", 0.1095, 0.2729, 0.7755], ["O", 0.5993, 0.945, 0.8389], ["O", 0.348, 0.0787, 0.8476], ["Lu", 0.9429, 0.8892, 0.8161], ["Lu", 0.4796, 0.2911, 0.8597], ["O", 0.1572, 0.4491, 0.841], ["Lu", 0.8055, 0.3217, 0.692], ["Lu", 0.1025, 0.603, 0.8135], ["Lu", 0.6813, 0.1363, 0.8145], ["Hf", 0.5283, 0.3288, 0.9289], ["O", 0.934, 0.9007, 0.7688], ["O", 0.0227, 0.8006, 0.719], ["O", 0.5052, 0.9906, 0.9547], ["O", 0.3264, 0.6462, 0.6645], ["Lu", 0.8367, 0.8399, 0.9356], ["Lu", 0.0801, 0.7415, 0.8806], ["O", 0.6975, 0.6197, 0.7604], ["O", 0.9959, 0.4902, 0.6639], ["O", 0.9635, 0.089, 0.847], ["O", 0.0396, 0.5633, 0.9059], ["Lu", 0.7448, 0.8383, 0.7475], ["O", 0.1896, 0.0909, 0.9079], ["O", 0.6545, 0.8234, 0.9601], ["O", 0.2583, 0.1349, 0.717], ["O", 0.8274, 0.1745, 0.6624], ["O", 0.7553, 0.7733, 0.8455], ["O", 0.2842, 0.8724, 0.899], ["O", 0.4472, 0.6881, 0.7338], ["O", 0.951, 0.0162, 0.7173], ["Lu", 0.2898, 0.9984, 0.934], ["O", 0.4923, 0.17, 0.9056], ["O", 0.2852, 0.6031, 0.791], ["O", 0.8577, 0.6757, 0.8043], ["O", 0.3469, 0.6812, 0.9603], ["O", 0.6699, 0.8588, 0.6628], ["Hf", 0.4626, 0.7632, 0.8135], ["O", 0.8467, 0.6585, 0.6616], ["Lu", 0.1608, 0.084, 0.8621], ["Lu", 0.2844, 0.7302, 0.7517], ["Hf", 0.4928, 0.5341, 0.7404], ["O", 0.3161, 0.1478, 0.6622], ["O", 0.0772, 0.8788, 0.847], ["Lu", 0.0671, 0.1695, 0.9316], ["O", 0.639, 0.7811, 0.7918], ["O", 0.5961, 0.9684, 0.9012], ["O", 0.1793, 0.3542, 0.9591], ["O", 0.1438, 0.8343, 0.6634], ["O", 0.6292, 0.1962, 0.7197], ["O", 0.6842, 0.3381, 0.9559], ["O", 0.6563, 0.4749, 0.842], ["Hf", 0.3378, 0.3164, 0.6882], ["Lu", 0.3021, 0.9742, 0.8044], ["O", 0.4049, 0.926, 0.7224], ["Lu", 0.8863, 0.5523, 0.9355], ["Lu", 0.7046, 0.1575, 0.9282], ["O", 0.1749, 0.0624, 0.7976], ["O", 0.8989, 0.7252, 0.904]]}, "definitions": "The barrier for holes is the channel's valence edge less the insulator's, and that for electrons is the insulator's conduction edge less the channel's. By our own rule, the glass's valence edge passes over one filled level for every 20 anions, which in oxides usually puts it 0.2 to 0.7 eV under the highest, and with nitrogen can put it further. Its conduction edge passes over up to as many empty levels that are spread over fewer than ten atoms.", "run_times": ["r²SCAN and HSE06 on the channel's crystal (4 atoms): 11 s on 16 vCPUs (Intel Xeon).", "melt, quench and vibrations of the glass with PET-MAD, 6 runs (98 atoms): 1,496 to 2,487 s each on 4 vCPUs (AMD EPYC, Intel Xeon).", "r²SCAN relaxation of the glass in the DFT code, 6 runs (98 atoms): 164 to 827 s each on 16 vCPUs (AMD EPYC, Intel Xeon).", "levels of the glass in the DFT code, once with HSE06 and twice with dielectric-dependent PBE0, 6 runs (98 atoms): 479 to 1,295 s each on 16 vCPUs (AMD EPYC, Intel Xeon).", "melt and quench of the insulator on the channel with PET-MAD, 10 runs (283 atoms): 950 to 2,119 s each on 16 vCPUs (AMD EPYC, Intel Xeon).", "r²SCAN relaxation of the stack in the DFT code, 10 runs (373 atoms): 383 to 967 s each on 16 vCPUs (AMD EPYC, Intel Xeon)."]}